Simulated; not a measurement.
{"formula": "Nb5Sn2Ge", "space_group": "I4/mcm", "property": "Bader charges", "method": {"name": "r²SCAN, with Bader's analysis of the density", "program": "our DFT code", "known_error": "In our tests on over 100 crystals, our DFT code's and VASP's mean charges of an element differed by 0.01 e in the median, and by about 0.3 e at most, in perchlorates, where our DFT code's match a calculation with all the electrons."}, "notes": ["Sites are numbered by element in the order of the structure's list, and are given only where an element's atoms differ by 0.05 e or more.", "A Bader charge is not an oxidation state: in a salt it's usually smaller, and in an alloy it also counts how the atoms share the space.", "Our own script averages the atoms' charges, and gives any maximum of the density on a bond between two like atoms of a non-metal or metalloid to those atoms.", "Electrons between the atoms, as in an electride, count as an atom's unless the density has a maximum there.", "The values leave out spin–orbit coupling."], "values": {"mean_charges_e": {"Nb": 0.61, "Sn": -0.98, "Ge": -1.07}, "charges_of_unlike_sites_e": {"Nb1": 0.47, "Nb2": 0.64}, "mean_basin_volumes_Å3": {"Nb": 16.8, "Sn": 22.5, "Ge": 17.9}}, "structure": {"cell": {"a": 10.638, "c": 5.184}, "sites": [["Nb", "4b", 0, 0.5, 0.25], ["Nb", "16k", 0.0706, 0.2173, 0], ["Sn", "8h", 0.169, 0.669, 0], ["Ge", "4a", 0, 0, 0.25]], "relaxed_in": "r²SCAN", "starting_structure": "a calculated one, made by putting other elements into a structure from the Materials Project or the Crystallography Open Database and relaxing it with the learned potential PET-OMat"}, "ground_state": {"method": "r²SCAN", "program": "our DFT code", "energy_above_hull_meV_per_atom": 0, "magnetic_order": "none"}, "run_times": {"this_property": ["Our DFT code, r²SCAN single point with Bader charges (16 atoms, 320 k-points): 68 s on 4 vCPUs (AMD EPYC)."]}}